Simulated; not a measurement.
{"fragment": "SiH4", "formula": "SiH4", "covered_by": "Br*, 10 in the cell, or 6.5 a nm²", "face": "NbSi₂(10-12)", "about": "Part of a network of reactions for the thermal atomic layer deposition of NbSi2 on itself. The slab was cut from the crystal at rev-vdW-DF2's lattice (a = 4.810, c = 6.607 Å), and is 7.6 Å thick, with its lowest 52% of atoms held and Si outermost. In rev-vdW-DF2 it had the lowest surface energy, by only 1 to 3%, of 24 endings of 6 low-index faces that aren't polar, each in its smallest cell, at chemical potentials midway between those of the film's equilibria with its two neighbouring solids. In rev-vdW-DF2's tests of this slab with Cl, CO and an adatom, a finer k-mesh than the energies' moved an energy of adsorption by up to 0.006 eV (0.5%), a wider cell (where the site was the same) by 0.01 eV (1.0%), and more held layers by 0.03 eV (2.5%), where the percentages are of those energies' mean size.", "method": "Plane-wave PAW DFT in our DFT code. rev-vdW-DF2 made the structures and vibrations, from starts that learned potentials proposed, and r²SCAN+rVV10, optB88-vdW and RPBE are single points on those structures. optB88-vdW is close kin to rev-vdW-DF2, so their agreement shows little. RPBE has no dispersion, so it binds large fragments too weakly, to the slab and to each other. A star marks what is adsorbed. Energies are electronic, with no zero-point energy unless they say so. PET-MAD ran with D3 dispersion. The slab is Nb27Si60, with its lowest 45 atoms held, in a cell of 1.53 nm² by 27.5 Å, with a dipole correction. Its k-mesh is 2×2 shifted for structures and 3×3 shifted for energies, which are extrapolated from a Gaussian smearing of 0.2 eV. Each energy had a search for lower electronic states. rev-vdW-DF2's also tested for a magnet, and the other methods have spin only where it found one. In a bond or a structure the slab's atoms are marked (s) and the layer's (l), and z is from the slab's highest atom under the layer alone. Atoms count as bonded within 1.22 times the sum of their covalent radii plus 0.1 Å, and hollows of different stacking aren't told apart. Wavenumbers are with the slab held still, so by the reduced mass the stretch of a bond to one of its atoms is too low, by up to about half where that atom is much the lighter. The layer is held still too, so the stretch of a heavy atom's bond to one of its light atoms can be several times too low. The layer's copies are spectators, and whatever the equation names is added to them. Every structure has that same count, which stay whole on the slab but are arranged anew, and its energy is taken against the layer alone, as its own search arranged it, which needn't be the lowest way. What is added can squeeze the spectators into the rest of a small cell, which can cost more than on a wide face at this coverage. Only a metal atom that is added, bare or in a complex, may bond to spectators, and not if one of its ligands is their like. Any other bond to one counts as another species, and so as another step. Whether such a layer would form, or last at a process's temperature, isn't tested here.", "the_layer_alone_in_rev-vdW-DF2": {"copies_by_their_bonds": {"Br to 1 Nb and 1 Si": 6, "Br to 1 Si": 3, "Br to 1 Nb and 2 Si": 1}, "it_rebuilds_the_face": "It moves atoms of the slab by up to about 1.2 Å."}, "known_errors": ["Against 9 binding energies of H, O and small molecules on Ru, Rh and Ir, derived from measurements, the mean absolute error was 0.33 eV (29% of the mean size) in rev-vdW-DF2, 0.49 (43%) in r²SCAN+rVV10, 0.33 (29%) in optB88-vdW and 0.29 (25%) in RPBE. In rev-vdW-DF2, all of them were too strong. RPBE's error is mostly that of NH₃ and two alkanes, which it binds too weakly or not at all. In rev-vdW-DF2, 7 differences between them of over 0.2 eV (0.61 on average) were 25% off, and 100% had the right sign. So rev-vdW-DF2 missed our pass mark (0.2 eV and 25%, with differences under 50% off and 85% right in sign). Trends between faces are barely tested. No measured case had a halogen, a precursor or a large ligand, or was on Mo or a compound.", "That check is of clean faces. Among spectators only two values were checked, water's binding among O on Ru and CO's barrier to burning among O on Rh (with 0.44 of a layer, against the measured 0.5), and the mean absolute error was 0.18 eV (20% of the mean size) in rev-vdW-DF2, 0.33 (37%) in r²SCAN+rVV10, 0.18 (21%) in optB88-vdW and 0.27 (30%) in RPBE. These are too few for a pass.", "A lower arrangement may exist. A fragment that is no step's reactant has seldom had such a start.", "Of 161 random states and tops on covered faces, a search twice as long from another seed found one lower by over 0.1 eV for 29 (18%), by 1.12 eV at most, and only a higher one for 25. It found one for 1 of the 2 that had none.", "In 14 random cases with no spin in the narrower cells, VASP's r²SCAN+rVV10 gave the saddles' heights over their two ends within 0.008 eV of this program's on average (1.0% of their mean size), and 0.04 eV at worst."], "search": "The learned potential PET-MAD relaxed 112 starts, and then 96 changes to the lowest. The starts brought the free molecule down onto the layer or into a hole in it, or took its poses from the clean face, so a lower form may lie behind a barrier. Some were set aside, as it broke up (1 start). Another learned potential relaxed the lowest again. DFT relaxed 5 of the proposed structures.", "reaction": "SiH4(g) → SiH4*", "its_energy_eV": {"covered": {"rev-vdW-DF2": -0.21, "r²SCAN+rVV10": -0.21, "optB88-vdW": -0.28, "RPBE": 0.13, "range": "0.41 eV, 198% of their mean size (0.07 eV without RPBE)", "signs": "differ, but only by RPBE's"}, "clean": {"rev-vdW-DF2": -0.85, "r²SCAN+rVV10": -0.91, "optB88-vdW": -0.69, "RPBE": -0.22}}, "rise_from_the_clean_face_eV": {"rev-vdW-DF2": 0.64, "r²SCAN+rVV10": 0.7, "optB88-vdW": 0.41, "RPBE": 0.35, "range": "0.35 eV, 67% of their mean size (0.29 eV without RPBE)", "signs": "agree"}, "in_rev-vdW-DF2": {"bonded": "it lies clear of the slab", "bonded_on_the_clean_face": "Si to 2 Nb and 1 Si; H to 1 Nb (×2)", "bonds_to_the_slab_Å": "none, and the nearest contact is 4.20 Å", "own_bonds_Å": {"Si1–H2": 1.49, "Si1–H3": 1.49, "Si1–H4": 1.49, "Si1–H5": 1.49}, "bader_charge_e": -0.01, "bader_charges_e": {"Si1": 2.62, "H2": -0.66, "H3": -0.66, "H4": -0.66, "H5": -0.66}, "work_function_eV": {"the_layer_alone": 4.99, "with_it": 5.0}, "wavenumbers_cm-1": "46 54 64 101 145 163 876 884 885 944 946 2163 2171 2181 2192", "to_the_nearest_spectators_Å": ["H4–Br(l) 3.08", "H5–Br(l) 3.14", "H5–Br(l) 3.50"], "structure_Å": "Si1 0.00 0.00 4.11; H2 -0.14 -1.11 5.09; H3 0.45 1.24 4.81; H4 -1.32 0.26 3.46; H5 1.00 -0.36 3.07; Br(l) -3.39 -0.61 1.36; Br(l) 1.73 -1.84 0.40; Br(l) 3.80 1.56 2.20"}, "notes": ["SiH4* is bound differently on the clean face (Si to 2 Nb and 1 Si; H to 1 Nb (×2)), so the two faces' values are of unlike states."], "doubts": ["Some of these results are doubtful; see the notes after them."], "notes_on_the_results": {"doubts": ["SiH4*, with the layer, moves an atom of the slab by about 1.21 Å, so it doesn't simply lie on the face as that was cut.", "In rev-vdW-DF2 1 of 2 starts of SiH4* on the clean face didn't stay as they were. The lowest of those became SiH3* + H*, 0.02 eV below the given state, which may be short-lived."]}, "run_times": ["a search for a fragment's layers with the learned potential PET-MAD (109 atoms): 3,248 s on 16 vCPUs (AMD EPYC).", "anneals by molecular dynamics, and relaxations with a learned potential, and not DFT (97 atoms): 101 s on one shared H100.", "relaxations with a learned potential, and not DFT, 2 runs (97 to 102 atoms): 2 s each on one shared H100.", "rev-vdW-DF2 relaxation of a slab in our DFT code, 9 runs (97 to 102 atoms): 84 to 527 s each on 16 vCPUs (AMD EPYC, Intel Xeon).", "rev-vdW-DF2 single point on a slab in our DFT code, with a search for lower electronic states, 6 runs (97 to 102 atoms): 22 to 750 s each on 16 vCPUs (AMD EPYC, Intel Xeon).", "a search for a fragment's poses with the learned potential PET-MAD (92 atoms): 183 s on 16 vCPUs (AMD EPYC).", "a search for a fragment's poses among spectators with the learned potential PET-MAD (102 atoms): 858 s on 16 vCPUs (AMD EPYC).", "r²SCAN+rVV10 single point on a slab in our DFT code, with a search for lower electronic states, 4 runs (97 to 102 atoms): 157 to 533 s each on 16 vCPUs (AMD EPYC, Intel Xeon).", "optB88-vdW single point on a slab in our DFT code, with a search for lower electronic states, 4 runs (97 to 102 atoms): 45 to 104 s each on 16 vCPUs (AMD EPYC, Intel Xeon).", "RPBE single point on a slab in our DFT code, with a search for lower electronic states, 4 runs (97 to 102 atoms): 39 to 158 s each on 16 vCPUs (AMD EPYC, Intel Xeon).", "rev-vdW-DF2 force constants of an adsorbate by finite differences in our DFT code (102 atoms): 441 s on 16 vCPUs (AMD EPYC).", "rev-vdW-DF2 relaxation with a molecule's height held in our DFT code, with the learned potential PET-MAD choosing the steps, 2 runs (102 atoms): 151 to 175 s each on 16 vCPUs (AMD EPYC)."]}